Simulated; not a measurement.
{"formula": "FeNbS5", "space_group": "P2_1/m", "property": "lattice thermal conductivity", "of": {"temperature_K": 300}, "method": {"name": "the phonons' Boltzmann equation with three-phonon, four-phonon and isotope scattering but none by electrons or spins, and wave-like tunnelling between branches, on forces from r²SCAN+rVV10", "program": "The DFT code, phono3py 4.13 and FourPhonon 1.3, with our own scripts for the force constants", "known_error": "In our test on six metals, against the lattice's part in published calculations that have the electrons' scattering, three came within 15% and three were about 2 to 4 times too high, and four carbides and nitrides that we checked for their high values were 4 to 9 times too high."}, "notes": ["The crystal is taken as perfectly ordered, and any mixing of its elements on one kind of site, as in a solid solution, would usually lower the conductivity, and greatly if their masses differ widely.", "The conductivity is a mean over directions, for the perfect lattice as it is at 0 K, whether or not that survives to this temperature.", "The force constants were fitted to the forces in 48 randomly displaced supercells, without the long-range forces of Born charges, which need a gap.", "Across weak bonds the value is the least sure: in three layered crystals, other random supercells moved it by 11 to 24%, and the ratio of the best direction to the worst by up to 37%.", "The forces are those of the antiferromagnetic state that was calculated, at 0 K. Heat that the spins carry is left out, and so is their scattering of phonons. That scattering would lower the lattice's part, above all where the spins are disordered.", "The strongest bonds set the cubic forces' share, which says little of a loosely held atom.", "The carriers' medians are weighted by the heat that each mode carries, and that of the free path needn't be the product of the other two. These medians follow whichever modes still carry the heat, so more scattering can raise them.", "The carriers' speed along a direction is only its part that way, and the figures that name no direction are of the mean.", "Branches are counted from the lowest at each wavevector.", "The phonons' mesh has 595 wavevectors, and a listed mode's share of the heat is that of all its equivalent wavevectors together. The modes nearest Γ also stand for the longer waves that the mesh misses, so their shares, and those of the lowest frequencies, depend on the mesh.", "Tunnelling between branches is in the conductivity, and is left out of the shares of the heat and of the medians.", "An element's sites are numbered in the order in which the structure lists them.", "The heat capacity and the diffusivity too are the vibrations' alone.", "The supercells' electrons are smeared by 0.2 eV, which weakens any anomaly that comes from the Fermi surface.", "Wavevectors q are in the reciprocal axes of the conventional cell.", "The remaining notes are on the crystal's structure and ground state.", "Without a U, r²SCAN+rVV10 can turn an insulating sulfide or selenide with moments into a metal, as r²SCAN did GaV₄S₈ in our tests, though most such metals had no gap in HSE06 either.", "r²SCAN+rVV10 can give a metal moments that are too large, or that the real one lacks, and can choose the wrong order."], "values": {"conductivity_W_per_m_K": 4.9, "conductivity_by_axis_W_per_m_K": {"a": 2.1, "b": 11, "c": 2.0}, "principal_conductivities_W_per_m_K": [1.6, 2.2, 11], "isotopically_pure_conductivity_W_per_m_K": 5.0, "conductivity_in_100_nm_grains_W_per_m_K": 3.5, "conductivity_by_axis_within_one_100_nm_grain_W_per_m_K": {"a": 1.2, "b": 8.1, "c": 1.3}, "frequency_below_which_heat_is_carried_in_100_nm_grains_cm-1": {"50%": 73, "90%": 214}, "percent_of_heat_by_the_lowest_three_branches_in_100_nm_grains": 54, "lattice_thermal_diffusivity_mm2_per_s": 2.6, "isochoric_heat_capacity_MJ_per_m3_K": 1.93, "heat_carriers": {"median_free_path_nm": 31, "median_speed_km_per_s": 2.3, "median_lifetime_ps": 12, "percent_of_heat_capacity_that_carries_half_the_heat": 1.7}, "heat_carriers_along_the_best_direction": {"median_speed_km_per_s": 2.1, "median_lifetime_ps": 8.6, "percent_of_heat_capacity_that_carries_half_the_heat": 2.3}, "heat_carriers_along_the_worst_direction": {"median_speed_km_per_s": 1.3, "median_lifetime_ps": 28, "percent_of_heat_capacity_that_carries_half_the_heat": 0.22}, "frequency_below_which_heat_is_carried_cm-1": {"50%": 54, "90%": 164}, "percent_of_heat_by_frequency_cm-1": {"0 to 25": 17, "25 to 50": 31, "50 to 75": 17, "75 to 100": 12, "100 to 125": 7, "125 to 150": 5, "150 to 175": 4, "175 to 200": 1, "200 to 225": 2, "225 to 250": 2, "over 250": 5}, "percent_of_heat_by_branch": {"1": 20, "2": 22, "3": 24, "4": 5, "5": 5, "6": 3, "7 to 42": 21}, "modes_that_carry_the_most_heat": [{"branch": 3, "at": "q = (0, 1/17, 0)", "equivalent_wavevectors": 2, "frequency_cm-1": 33, "speed_km_per_s": 5.3, "lifetime_ps": 72, "percent_of_heat": 4.0}, {"branch": 3, "at": "q = (1/7, 1/17, 2/35)", "equivalent_wavevectors": 4, "frequency_cm-1": 39, "speed_km_per_s": 4.4, "lifetime_ps": 32, "percent_of_heat": 2.3}, {"branch": 3, "at": "q = (0, 1/17, 1/5)", "equivalent_wavevectors": 4, "frequency_cm-1": 40, "speed_km_per_s": 4.6, "lifetime_ps": 23, "percent_of_heat": 1.8}, {"branch": 3, "at": "q = (1/7, 0, −1/7)", "equivalent_wavevectors": 2, "frequency_cm-1": 23, "speed_km_per_s": 3.6, "lifetime_ps": 63, "percent_of_heat": 1.7}, {"branch": 3, "at": "q = (1/7, 1/17, −1/7)", "equivalent_wavevectors": 4, "frequency_cm-1": 40, "speed_km_per_s": 4.5, "lifetime_ps": 22, "percent_of_heat": 1.6}, {"branch": 3, "at": "q = (1/7, 0, 2/35)", "equivalent_wavevectors": 2, "frequency_cm-1": 25, "speed_km_per_s": 3.1, "lifetime_ps": 60, "percent_of_heat": 1.3}, {"branch": 2, "at": "q = (1/7, 1/17, −1/7)", "equivalent_wavevectors": 4, "frequency_cm-1": 22, "speed_km_per_s": 2.6, "lifetime_ps": 52, "percent_of_heat": 1.3}, {"branch": 1, "at": "q = (0, 1/17, 0)", "equivalent_wavevectors": 2, "frequency_cm-1": 14, "speed_km_per_s": 2.5, "lifetime_ps": 91, "percent_of_heat": 1.1}], "heat_capacity_weighted_anharmonic_linewidth_percent_of_frequency": 1.7, "cubic_forces_at_classical_thermal_displacements_percent_of_harmonic": 17, "four_phonon_percent_of_heat_carrying_phonons_scattering": 5, "tunnelling_percent_of_conductivity": 3}, "structure": {"cell": {"a": 8.706, "b": 3.371, "c": 10.166, "beta": 116.69}, "sites": [["Fe", "2e", 0.0731, 0.25, 0.4137], ["Nb", "2e", 0.7751, 0.25, 0.8599], ["S", "2e", 0.0094, 0.25, 0.1301], ["S", "2e", 0.1426, 0.25, 0.6568], ["S", "2e", 0.3454, 0.25, 0.0257], ["S", "2e", 0.4648, 0.25, 0.2529], ["S", "2e", 0.733, 0.25, 0.5918]], "relaxed_in": "r²SCAN+rVV10", "starting_structure": "a guess, made by putting other elements into a known structure and scaling its cell"}, "ground_state": {"method": "r²SCAN+rVV10", "program": "dft", "energy_above_hull_meV_per_atom": 84, "magnetic_order": "antiferromagnetic"}, "notes_on_the_results": {"notes": ["The direction of the lowest principal value lies 25° from the normal to a and b.", "In r²SCAN+rVV10 the crystal has no gap, or one of under 0.1 eV. Heat that electrons carry, which is most of a good metal's, is left out, and so is their scattering of phonons. In our test, InAs, InSb and black phosphorus, whose calculated gaps are under 0.1 eV, came within 13% of their measured conductivities. Cu, TiC and θ-TaN came within 15% of the lattice's part in published calculations that have that scattering, but W was 4 times as high. Al was about 2 to 3.5 times as high as published even without it. TiN, HfN, TaC and NbC, which were checked for their high values, were 4 to 9 times as high as published lattice parts.", "The conductivity would be 6% higher without four-phonon scattering, and 6% lower in the relaxation-time approximation.", "Our own correction for the longest sound waves, which phono3py's mesh samples poorly, gives 10% of the conductivity.", "The grains' walls are taken to scatter every phonon. The conductivity in grains includes 0.17 W/(m K) of tunnelling, which was calculated again with the walls' scattering added to the modes' widths. The values by axis within one grain include tunnelling.", "Tunnelling isn't calculated again for the mean values without four-phonon scattering and with one isotope of each element, but is held at 0.17 W/(m K).", "By the fitted force constants, the lowest optical mode at Γ is 71 cm⁻¹, with 46% of its kinetic energy on S (25% on S2), 39% on Fe and 15% on Nb; and the lowest mode of the waves that double the cell, at q = (0, 0, 1/2), is 27 cm⁻¹, with 60% of its kinetic energy on S (17% on S4 and 15% on S5), 27% on Fe and 13% on Nb. Under 40 cm⁻¹ the fit can be off by tens of cm⁻¹, and can hide a weak instability. A mode can be low because its atoms are heavy, so these shares needn't show which atom is held most loosely.", "A separate calculation of its harmonic spectrum, by frozen waves, found no imaginary mode at its own wavevectors."]}, "run_times": {"this_property": ["Drawing of randomly displaced supercells: 2 s on 4 vCPUs (AMD EPYC).", "r²SCAN+rVV10 single point, 54 runs (spin-polarised): from 61 s (84 atoms, 18 k-points) to 8.1 min (140 atoms, 12 k-points) on 16 vCPUs, summing to 3.3 h.", "phono3py and FourPhonon, phonon Boltzmann transport with three-phonon scattering and randomly sampled four-phonon processes, after a fit of force constants to given forces (14 atoms, 595 three-phonon q-points): 7.0 min on 16 vCPUs (AMD EPYC).", "Together these used 55 vCPU-hours."]}}